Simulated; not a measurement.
{"formula": "Pd5Sb", "space_group": "C2/m", "property": "Bader charges", "method": {"name": "r²SCAN, with Bader's analysis of the density", "program": "our DFT code", "known_error": "In our tests on over 100 crystals, our DFT code's and VASP's mean charges of an element differed by 0.01 e in the median, and by about 0.3 e at most, in perchlorates, where our DFT code's match a calculation with all the electrons."}, "notes": ["A Bader charge is not an oxidation state: in a salt it's usually smaller, and in an alloy it also counts how the atoms share the space.", "Our own script averages the atoms' charges, and gives any maximum of the density on a bond between two like atoms of a non-metal or metalloid to those atoms.", "Electrons between the atoms, as in an electride, count as an atom's unless the density has a maximum there.", "The values leave out spin–orbit coupling."], "caution": "The crystal's structure or ground state is in some doubt; see the notes after the results.", "values": {"mean_charges_e": {"Pd": -0.14, "Sb": 0.69}, "mean_basin_volumes_Å3": {"Pd": 15.5, "Sb": 16.7}}, "structure": {"cell": {"a": 8.695, "b": 4.061, "c": 5.588, "beta": 107.38}, "sites": [["Pd", "2a", 0, 0, 0], ["Pd", "4i", 0.3328, 0, 0.6681], ["Pd", "4i", 0.334, 0, 0.1657], ["Sb", "2c", 0, 0, 0.5]], "relaxed_in": "r²SCAN", "starting_structure": "a calculated one from the Alexandria database"}, "ground_state": {"method": "r²SCAN", "program": "our DFT code", "energy_above_hull_meV_per_atom": 11, "magnetic_order": "none"}, "notes_on_the_results": {"notes": ["The remaining notes are on the crystal's structure and ground state.", "The crystal lies 11 meV per atom above another structure of this formula, one built by analogy with a form of Pd₅As, in space group C2/m too but with its atoms arranged differently."]}, "run_times": {"this_property": ["Our DFT code, r²SCAN single point with Bader charges (6 atoms, 972 k-points): 36 s on 4 vCPUs (AMD EPYC)."]}}